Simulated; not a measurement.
{"formula": "CuSc2InS4", "space_group": "Cmcm", "property": "refractive index and optical absorption", "method": {"name": "r²SCAN by independent particles, moved to HSE06's gap, without excitons, local fields, phonons or spin–orbit coupling", "program": "dft", "known_error": "In our tests on 54 crystals with direct gaps over 1.2 eV, it missed the refractive index measured below the gap by 3% on average, while Abbe numbers were about a quarter too high, and absorption near the edge was often only half the measured."}, "notes": ["The onsets share the error of HSE06's gap. In our tests on 80 compounds of Cu or Ag, HSE06 missed the measured gap by 0.35 eV on average, and was usually too narrow.", "The remaining notes are on the crystal's structure and ground state.", "r²SCAN puts Cu's and Ag's filled d levels too high, so such a compound's gap is typically 0.6 to 1.1 eV too narrow, and can close."], "caution": "Some of these results are doubtful; see the notes after them.", "structure": {"cell": {"a": 3.753, "b": 12.985, "c": 13.232}, "sites": [["Cu", "4c", 0, 0.1678, 0.25], ["Sc", "8f", 0, 0.3671, 0.5633], ["In", "4c", 0, 0.8912, 0.25], ["S", "4a", 0, 0, 0], ["S", "4c", 0, 0.5671, 0.25], ["S", "8f", 0, 0.2609, 0.105]], "relaxed_in": "r²SCAN", "starting_structure": "a calculated one from the Alexandria database"}, "values": {"refractive_index_at_long_wavelengths": 3.06, "electronic_permittivity": 9.33, "refractive_index_at_589_nm": 3.39, "refractive_index_at_589_nm_by_polarisation": {"along a": 3.52, "along b": 3.18, "along c": 3.47}, "birefringence_at_long_wavelengths": 0.065, "birefringence_at_589_nm": 0.331, "abbe_number": null, "onset_of_direct_absorption_at_1_per_μm_eV": 1.2, "onset_above_band_gap_eV": 0.45, "onset_of_direct_absorption_at_10_per_μm_eV": 2.51, "direct_absorption_at_589_nm_per_μm": 4.4, "efficiency_of_an_ideal_solar_cell_0.5_μm_thick_by_direct_absorption_percent": 17.2}, "ground_state": {"method": "r²SCAN", "program": "dft", "energy_above_hull_meV_per_atom": 77, "magnetic_order": "none"}, "notes_on_the_results": {"notes": ["Every transition is moved up by 0.54 eV, which makes the least direct gap 1.07 eV, as in HSE06. The band gap in HSE06 is 0.75 eV, and without phonons nothing is absorbed between the two.", "The transition across r²SCAN's least direct gap, at Γ, is weak: its Kane energy 2|p|²/m is 0.10 eV, as a mean over polarisations (0.00 along a, 0.00 along b and 0.29 along c). The first transition at that point whose mean Kane energy is 1 eV or more lies 1.63 eV higher.", "Some polarisation reaches 1 per μm at 1.13 eV, and at 1.50 eV all of them do, a spread of 0.37 eV. By axis, it is first reached at 1.50 eV along a, 1.16 eV along b and 1.13 eV along c.", "Up to 8 eV, the mean ε₂, smoothed by 0.1 eV, has peaks of 2.0 at 1.6 eV and 11 at 3.9 eV.", "Light of 589 nm lies above the direct gap, so the index there is the real part of a complex one, which we haven't tested and which can change fast with the wavelength. The mean index rises by 0.5134 from 656 to 486 nm, for an Abbe number of 4.7, which doesn't count, since the crystal absorbs at or near those wavelengths.", "Sunlight (AM1.5G) offers 57.5 mA/cm² above the band gap of 0.75 eV, of which a film 500 nm thick on a mirror, with no reflection at its front, absorbs 40.2 by direct transitions. With only the radiative loss of a perfect absorber with that gap, a film's efficiency would be 17.2%. With so indirect a gap a real film also absorbs with a phonon's help, as silicon does, and could be far more efficient. That is as uncertain as the absorption near the edge.", "The shift exceeds the gap that it corrects, so the strength of the absorption near the edge is uncertain."]}, "run_times": {"this_property": ["HSE06 single point with band energies (16 atoms, 54 k-points, bands at 2 k-points): 31 s on 16 vCPUs (AMD EPYC).", "HSE06 single point (16 atoms, 54 k-points): 28 s on 16 vCPUs (AMD EPYC).", "r²SCAN single point with independent-particle optics (16 atoms, 96 k-points, 161 bands, k·p interpolation between the k-points): 96 s on 4 vCPUs (AMD EPYC).", "r²SCAN single point with independent-particle optics (16 atoms, 96 k-points, 1 k-point for the optics, 43 empty bands): 36 s on 4 vCPUs (AMD EPYC).", "Together these used 25 vCPU-minutes."]}}